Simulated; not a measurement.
{"formula": "MoS2", "space_group": "P-6m2", "property": "relaxed structure and formation energy", "method": {"name": "r²SCAN+rVV10", "program": "dft", "known_error": "On layered crystals in our tests, it missed measured formation enthalpies by 0.08 eV per atom and volumes by 1.9% on average. Its competing phases and elements may have used any of our builds. Put on one zero, their energies agreed within 0.13 meV per atom in nine of ten, but about one magnetic run in fifty ended in another state."}, "notes": ["A learned potential took the relaxation's first steps, and DFT finished it. No distortion of lower symmetry was looked for, except any that an order of spins or orbitals brings, so the crystal may be unstable against one.", "The hull is built from a list of measured and predicted phases of these elements, in the same method. Most of those were relaxed by a learned potential and then loosely by DFT, which in a few left the potential's cell as it was.", "In our tests the cohesive energies of 22 transition metals missed by 0.4 eV per atom on average, and a compound carries its elements' errors in proportion.", "A label such as Mo1 counts that element's sites, in the structure's order.", "The formation energy is relative to bcc Mo and orthorhombic S₈.", "The gap in r²SCAN+rVV10 is typically 20 to 30% too narrow, by our tests."], "caution": "Some of these results are doubtful; see the notes after them.", "values": {"formation_energy_eV_per_atom": -0.983, "energy_above_hull_meV_per_atom": 8, "cohesive_energy_eV_per_atom": 5.03, "band_gap_eV": 1.11, "gap_is_direct": false, "least_direct_gap_eV": 1.76, "density_g_per_cm3": 4.76, "volume_Å3_per_atom": 18.63, "magnetic_order": "none", "dimensions_of_bonding": 2, "is_polar": false, "nearest_neighbours_Å": {"Mo–S": 2.4}, "neighbours": {"Mo1": "6 S at 2.40 Å and 6 Mo at 3.17 Å [MoS₆ trigonal prism]", "Mo2": "6 S at 2.40 Å and 6 Mo at 3.17 Å [MoS₆ trigonal prism]", "S1": "3 Mo at 2.40 Å", "S2": "3 Mo at 2.40 Å", "S3": "3 Mo at 2.40 Å"}, "lowest_mixture_of_other_formulas": [{"formula": "Mo5S8", "space_group": "C2/m", "share_of_atoms": 0.867, "formation_energy_eV_per_atom": -0.846, "structure_is_by_analogy": true}, {"formula": "S", "share_of_atoms": 0.133}], "energy_above_that_mixture_meV_per_atom": -250}, "measured": ["Measured on MoS2 (P63/mmc): cohesive energy 5.18 eV per atom.", "Measured on MoS2 (P63/mmc): cohesive energy 5.13 eV per atom (heats of formation).", "Measured on MoS2 (molybdenite 2H, P63/mmc): density 4.999 g/cm³ (X-ray density).", "Measured on MoS2 (2H1, P63/mmc): density 4.998 g/cm³ (calculated from cell data, X-ray).", "Measured on MoS2 (hexagonal, P63/mmc): density 5060 kg/m³ (298 K).", "Measured on MoS2 (P63/mmc): formation enthalpy -276 kJ/mol.", "Measured on MoS2 (P63/mmc): formation enthalpy -65.8 kcal/mol, or -0.951 eV/atom (298 K).", "Measured on MoS2 (P63/mmc): formation enthalpy -276.01 kJ/mol (298 K).", "Measured on MoS2 (R3m): volume 17.73 Å³/atom (diffraction).", "Measured on MoS2 (R3m): volume 17.68 Å³/atom (diffraction)."], "structure": {"cell": {"a": 3.172, "c": 19.241}, "sites": [["Mo", "1a", 0, 0, 0], ["Mo", "2h", "1/3", "2/3", 0.3232], ["S", "2g", 0, 0, 0.2423], ["S", "2g", 0, 0, 0.404], ["S", "2h", "1/3", "2/3", 0.0809]], "relaxed_in": "r²SCAN+rVV10", "before_relaxation": {"source": "a calculated one from the Alexandria database", "space_group": "P-6m2", "cell": {"a": 3.189, "c": 21.229}, "sites": [["Mo", "1a", 0, 0, 0], ["Mo", "2h", "1/3", "2/3", 0.325], ["S", "2g", 0, 0, 0.2513], ["S", "2g", 0, 0, 0.3987], ["S", "2h", "1/3", "2/3", 0.0737]]}}, "notes_on_the_results": {"notes": ["In a separate calculation of its elastic constants at 0 K, a strain lowered the structure's energy, so it came out mechanically unstable. These values are for it undistorted.", "Through its 6 S, each Mo shares edges with 6 Mo.", "The strongest bonds, judged by their lengths, form layers, and the shortest contact between those is S–S at 3.61 Å.", "The crystal lies 8 meV per atom above another structure of this formula, a measured one (COD 1531960) in space group P6_3/mmc. That structure has a formation energy of −0.991 eV per atom and 18.1 Å³ per atom, and is listed with 6 atoms in its primitive cell. On its own mesh of k-points, that structure's gap is 1.0 eV in r²SCAN+rVV10.", "No moments survive from a start with parallel spins.", "The band gap is indirect, from A to a point near k = (0.18, 0.18, 0). The least direct gap lies at H. Here k is in the reciprocal axes of the conventional cell."]}, "run_times": {"relaxation_and_ground_state": ["The learned potential PET-MAD, first guess at the structure, which DFT may not use (9 atoms): 12 s on 4 vCPUs (AMD EPYC).", "r²SCAN+rVV10 single point (9 atoms, 98 k-points, spin-polarised): 12 s on 4 vCPUs (AMD EPYC).", "r²SCAN+rVV10 relaxation, 2 runs (9 atoms, 98 k-points): 7 s (2 steps) and 13 s (7 steps) on 4 vCPUs (AMD EPYC).", "r²SCAN+rVV10 relaxation (9 atoms, 288 k-points, 2 steps): 6 s on 16 vCPUs (AMD EPYC).", "r²SCAN+rVV10 single point with band energies, 3 runs (9 atoms, 98 k-points): from 8 s (bands at 8 k-points) to 17 s (bands at 67 k-points) on 4 vCPUs (AMD EPYC), summing to 35 s.", "Together these used 6.9 vCPU-minutes."]}}